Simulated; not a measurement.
{"formula": "Ag2S", "space_group": "Cmcm", "property": "refractive index and optical absorption", "method": {"name": "r²SCAN by independent particles, moved to HSE06's gap, without excitons, local fields, phonons or spin–orbit coupling", "program": "dft", "known_error": "In our tests on 54 crystals with direct gaps over 1.2 eV, it missed the refractive index measured below the gap by 3% on average, while Abbe numbers were about a quarter too high, and absorption near the edge was often only half the measured."}, "notes": ["The onsets share the error of HSE06's gap. In our tests on 80 compounds of Cu or Ag, HSE06 missed the measured gap by 0.35 eV on average, and was usually too narrow.", "Coordinates of k are in the reciprocal axes of the conventional cell.", "The remaining notes are on the crystal's structure and ground state.", "r²SCAN puts Cu's and Ag's filled d levels too high, so such a compound's gap is typically 0.6 to 1.1 eV too narrow, and can close."], "caution": "The crystal's structure or ground state is in some doubt; see the notes after the results.", "values": {"refractive_index_at_long_wavelengths": 2.77, "electronic_permittivity": 7.66, "refractive_index_at_589_nm": 3.11, "refractive_index_at_589_nm_by_polarisation": {"along a": 3.29, "along b": 3.13, "along c": 2.89}, "birefringence_at_long_wavelengths": 0.221, "birefringence_at_589_nm": 0.399, "abbe_number": null, "onset_of_direct_absorption_at_1_per_μm_eV": 2.27, "onset_above_band_gap_eV": 0.18, "onset_of_direct_absorption_at_10_per_μm_eV": 2.82, "direct_absorption_at_589_nm_per_μm": 0, "efficiency_of_an_ideal_solar_cell_0.5_μm_thick_by_direct_absorption_percent": 14.2}, "measured": ["Measured on Ag2S (P21/c): refractive index 3.55 (at 589 nm, only one index listed).", "Measured on Ag2S (P21/c): refractive index 3.55 (at 589 nm)."], "structure": {"cell": {"a": 4.761, "b": 6.962, "c": 7.379}, "sites": [["Ag", "4a", 0, 0, 0], ["Ag", "4c", 0, 0.3869, 0.25], ["S", "4c", 0, 0.775, 0.25]], "relaxed_in": "r²SCAN", "starting_structure": "a calculated one from the Materials Project"}, "ground_state": {"method": "r²SCAN", "program": "dft", "energy_above_hull_meV_per_atom": 0, "magnetic_order": "none"}, "notes_on_the_results": {"notes": ["Every transition is moved up by 0.64 eV, which makes the least direct gap 2.25 eV, as in HSE06. The band gap in HSE06 is 2.09 eV, and without phonons nothing is absorbed between the two.", "The transition across r²SCAN's least direct gap, at a point near k = (0, 0.07, 0), is allowed: its Kane energy 2|p|²/m is 1.56 eV, as a mean over polarisations (4.7 along a, 0.00 along b and 0.00 along c).", "Some polarisation reaches 1 per μm at 2.25 eV, and at 2.63 eV all of them do, a spread of 0.38 eV. By axis, it is first reached at 2.25 eV along a, 2.55 eV along b and 2.63 eV along c.", "Up to 9 eV, the mean ε₂, smoothed, has peaks of 11 at 3.8 eV and 8.6 at 5.7 eV.", "The mean index rises by 0.3948 from 656 to 486 nm, for an Abbe number of 5.3, which doesn't count, since the crystal absorbs at or near those wavelengths.", "Sunlight (AM1.5G) offers 12.7 mA/cm² above the band gap of 2.09 eV, of which a film 500 nm thick on a mirror, with no reflection at its front, absorbs 8.6 by direct transitions. With only the radiative loss of a perfect absorber with that gap, a film's efficiency would be 14.2%.", "The remaining notes are on the crystal's structure and ground state.", "The crystal's relaxation began in space group P2_1/c with 12 atoms in the primitive cell, and ended within 0.03 Å of the higher symmetry of space group Cmcm.", "Only estimates put some other structures of this formula higher, so one may still be lower. They rest partly on a stored DFT result in the DFT code's r²SCAN+rVV10, shifted by a fit to the scale of the DFT code's r²SCAN, and partly on a structure that a learned potential relaxed, and DFT didn't."]}, "run_times": {"this_property": ["HSE06 single point with band energies (6 atoms, 144 k-points, bands at 6 k-points): 20 s on 16 vCPUs (AMD EPYC).", "r²SCAN single point with independent-particle optics, 2 runs (6 atoms, 144 k-points): 7 s (1 k-point for the optics, 11 empty bands) and 97 s (25 empty bands) on 4 vCPUs (AMD EPYC).", "Together these used 12 vCPU-minutes."]}}